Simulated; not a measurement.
{"formula": "Hf3ZrSi2", "space_group": "Fmm2", "property": "optical response and colour of a metal", "method": {"name": "r²SCAN", "program": "dft", "known_error": "In our tests on 21 metals, its reflectance near 633 nm missed the measured one by 4 percentage points in the median, but by 19 to 28 in copper, TiN and AuAl₂, and in an earlier test by 38 in VN."}, "notes": ["The spectrum is that of independent particles, without local fields or spin–orbit coupling. The free electrons' damping isn't calculated, but taken as 0.1 eV. The transitions between bands are smeared by 0.1 eV, and their lifetimes, which would smooth peaks and dips, are left out.", "A reflectance is a flat surface's at normal incidence, and the colour is that of its mirror reflection in daylight. They and ε are means over polarisations. The film is free-standing and has that mean ε, and the sunlight is AM1.5G. The sphere is far smaller than the wavelength, and a value for a range is a mean over photon energy. The dip is the lowest clear local minimum from 390 to 750 nm, and its place is only rough.", "The lowest plasmon is taken as the first energy at which ε₁ rises through zero with an ε₂ under 2, or under 5 if that zero is sharp. The strongest peak of energy loss can lie far higher. Over 8 eV ε₁ often grazes zero, so the plasmon can be many eV wide, and another zero could have counted. Its energy hasn't been tested against measurement."], "structure": {"cell": {"a": 5.199, "b": 9.322, "c": 9.283}, "sites": [["Hf", "4a", 0, 0, 0], ["Hf", "8c", 0, 0.1572, 0.3436], ["Zr", "4a", 0, 0, 0.6869], ["Si", "8b", 0.25, 0.25, 0.0931]], "relaxed_in": "r²SCAN", "starting_structure": "a calculated one from the Open Quantum Materials Database"}, "values": {"unscreened_plasma_energy_of_free_electrons_eV": 3.53, "least_unscreened_plasma_energy_over_polarisations_eV": 2.75, "polarisation_of_plasmon_and_onset": "along a", "lowest_plasmon_eV": 18.38, "interband_onset_eV": null, "reflectance_percent": {"450 nm": 47, "550 nm": 49, "633 nm": 50, "650 nm": 50}, "permittivity_at_633_nm": {"ε1": 4.8, "ε2": 18}, "dip_in_reflectance": {"wavelength_nm": 480, "reflectance_percent": 45}, "interband_ε2": {"0.5 eV": 49, "0.75 eV": 30, "1 eV": 26, "1.25 eV": 23, "1.5 eV": 22, "2 eV": 18, "3 eV": 17, "5 eV": 8.2}, "colour_CIELAB": {"L*": 75, "a*": 1, "b*": 2, "C*": 2}, "sunlight_absorbed_by_an_opaque_piece_percent": 46, "daylight_through_a_10_nm_film_percent": 26, "width_of_hyperbolic_range_eV": 0.0, "absorption_of_a_small_sphere_in_water_um2_per_um3": {"400 to 700 nm": 13, "700 to 1350 nm": 5.1}, "mean_interband_ε2_from_800_to_2500_nm": 28}, "ground_state": {"method": "r²SCAN", "program": "dft", "energy_above_hull_meV_per_atom": 3, "magnetic_order": "none"}, "notes_on_the_results": {"notes": ["The free electrons' plasma energy is 3.53 eV (4.7 along a, 2.8 along b and 2.7 along c). The plasmon is given for light polarised along a, where the crystal conducts best. That polarisation's ε₁ first rises through zero at 2.28 eV, but with an ε₂ of 13 that is too damped to count as a plasmon. The lowest zero that is sharp, or has little loss, is the plasmon at 18.38 eV.", "Up to 8 eV, the mean ε₂ of the transitions between bands has a local peak of 11 at 6.7 eV. For light polarised along a, the ε₂ of the transitions between bands is already over 1 at 0.3 eV, the lowest energy that is looked at, so no onset is given. A clear window, in which it stays under 1 just above the plasmon, is looked for only where the plasmon lies under 5 eV.", "At 633 nm, by axis, ε is −2.0 + 14i along a, 9.0 + 18i along b and 7.6 + 21i along c. Depending on the polarisation, it reflects 51% along a, 47% along b and 50% along c, a contrast of 4 points.", "The absorption of a small sphere of it in water has no strong, clear peak between 0.5 and 5 eV, but rises to 51 μm² per μm³ by 5 eV. The sphere's plasmon needs ε₁ near −3.5 and a small ε₂.", "From 0.44 eV to 2.27 eV, ε₁ is negative for one polarisation and positive for another, and that is the widest of several such stretches. But to count as hyperbolic it has to be larger in size than ε₂ in both, and no such range is 0.05 eV wide. Within that stretch it comes nearest at 1.17 eV, where ε is −14 + 26i along a, 11 + 25i along b and 12 + 23i along c."]}, "run_times": {"this_property": ["r²SCAN single point with independent-particle optics (6 atoms, 640 k-points, 320-point k-mesh for the optics, 104 bands, k·p interpolation between the k-points): 79 s on 4 vCPUs (AMD EPYC)."]}}